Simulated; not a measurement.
{"formula": "Zr3TaMn8", "space_group": "Cm", "property": "relaxed structure and formation energy", "method": {"name": "r²SCAN", "program": "dft", "known_error": "On magnetic metals in our tests, it missed measured formation enthalpies by 0.08 eV per atom and volumes by 2% on average. Its competing phases and elements may have used any of our builds. Put on one zero, their energies agreed within 0.13 meV per atom in nine of ten, but about one magnetic run in fifty ended in another state."}, "notes": ["A learned potential took the relaxation's first steps, and DFT finished it. No distortion of lower symmetry was looked for, except any that an order of spins or orbitals brings, so the crystal may be unstable against one.", "The values with spin–orbit coupling rest on a further run, with no atom moved and the spins started along c. All the others leave it out.", "The hull is built from a list of measured and predicted phases of these elements, in the same method. Most of those were relaxed by a learned potential and then loosely by DFT, which in a few left the potential's cell as it was.", "In our tests the cohesive energies of 22 transition metals missed by 0.4 eV per atom on average, and a compound carries its elements' errors in proportion.", "The states at the Fermi level are averaged over about 0.1 eV.", "A label such as Zr1 counts that element's sites, in the structure's order.", "The formation energy is relative to ω-Zr (lower in r²SCAN than its usual form), bcc Ta and antiferromagnetic δ-Mn (lower in r²SCAN than its usual form).", "Our list of phases has no other structure of this formula, so none was compared.", "A non-collinear magnetic order, of which none was calculated, may be lower.", "r²SCAN can give a metal moments that are too large, or that the real one lacks, and can choose the wrong order.", "r²SCAN's large moments on Mn made several metals' volumes over 5% too large in our tests."], "caution": "Some of these results are doubtful; see the notes after them.", "values": {"formation_energy_eV_per_atom": -0.103, "energy_above_hull_meV_per_atom": 47, "cohesive_energy_eV_per_atom": 4.34, "band_gap_eV": 0.0, "states_at_fermi_level_per_eV_per_atom": 0.73, "unenhanced_sommerfeld_coefficient_mJ_per_K2_per_mol_of_atoms": 1.72, "density_g_per_cm3": 7.75, "volume_Å3_per_atom": 15.96, "magnetic_order": "ferrimagnetic", "kind_of_order_is_decided_in_this_method": false, "net_moment_μB_per_formula_unit": 4.88, "formation_energy_with_spin_orbit_eV_per_atom": -0.104, "band_gap_with_spin_orbit_eV": 0.0, "states_at_fermi_level_with_spin_orbit_per_eV_per_atom": 0.73, "dimensions_of_bonding": 3, "is_polar": true, "nearest_neighbours_Å": {"Mn–Mn": 2.49, "Ta–Mn": 2.9, "Zr–Mn": 2.9}, "neighbours": {"Zr1": "12 Mn at 2.90 to 3.05 Å, 3 Ta (1 at 3.12 and 2 at 3.16 Å) and 1 Zr at 3.15 Å", "Zr2": "12 Mn at 2.93 to 3.10 Å and 4 Zr (1 at 3.12, 1 at 3.15 and 2 at 3.19 Å)", "Zr3": "12 Mn at 2.93 to 3.14 Å, 1 Ta at 3.09 Å and 3 Zr (1 at 3.12 and 2 at 3.19 Å)", "Ta": "12 Mn at 2.90 to 3.05 Å and 4 Zr (1 at 3.09, 1 at 3.12 and 2 at 3.16 Å)", "Mn1": "6 Mn at 2.49 to 2.57 Å, 4 Zr (1 at 2.99, 2 at 3.04 and 1 at 3.10 Å) and 2 Ta at 3.02 Å [icosahedron]", "Mn2": "6 Mn at 2.49 to 2.59 Å, 3 Ta (1 at 2.94 and 2 at 3.05 Å) and 3 Zr (1 at 2.96 and 2 at 3.03 Å) [icosahedron]", "Mn3 and Mn5": "6 Mn at 2.51 to 2.62 Å, 1 Ta at 2.91 to 3.02 Å and 5 Zr at 2.90 to 3.14 Å [icosahedron]", "Mn4": "6 Mn at 2.56 to 2.64 Å and 6 Zr (2 at 2.97, 2 at 3.03 and 2 at 3.05 Å) [icosahedron]", "Mn6": "6 Mn at 2.54 to 2.64 Å, 2 Ta at 2.90 and 3.05 Å and 4 Zr at 2.93 to 3.04 Å [icosahedron]"}, "lowest_mixture_of_other_formulas": [{"formula": "ZrMn2", "space_group": "P6_3/mmc", "share_of_atoms": 0.75, "formation_energy_eV_per_atom": -0.171, "structure_is_from": "the Materials Project"}, {"formula": "TaMn", "space_group": "Pm-3m", "share_of_atoms": 0.167, "formation_energy_eV_per_atom": -0.131, "structure_is_by_analogy": true}, {"formula": "Mn", "share_of_atoms": 0.083}], "energy_above_that_mixture_meV_per_atom": 47}, "structure": {"cell": {"a": 8.745, "b": 5.214, "c": 8.872, "beta": 108.78}, "sites": [["Zr", "2a", 0, 0, 0], ["Zr", "2a", 0.1466, 0, 0.3745], ["Zr", "2a", 0.5232, 0, 0.508], ["Ta", "2a", 0.6233, 0, 0.8751], ["Mn", "2a", 0.0747, 0, 0.6942], ["Mn", "2a", 0.3141, 0, 0.9408], ["Mn", "2a", 0.5736, 0, 0.1844], ["Mn", "2a", 0.8324, 0, 0.4366], ["Mn", "4b", 0.3212, 0.2515, 0.1837], ["Mn", "4b", 0.3252, 0.2501, 0.6926]], "relaxed_in": "r²SCAN", "before_relaxation": {"source": "a calculated one, made by putting other elements into a structure from the Materials Project or the Crystallography Open Database and relaxing it with the learned potential PET-OMat", "space_group": "R3m", "cell": {"a": 4.927, "c": 24.146}, "sites": [["Zr", "3a", 0, 0, 0], ["Zr", "3a", 0, 0, 0.1255], ["Zr", "3a", 0, 0, 0.5013], ["Ta", "3a", 0, 0, 0.6255], ["Mn", "3a", 0, 0, 0.3129], ["Mn", "3a", 0, 0, 0.813], ["Mn", "9b", 0.1661, 0.8339, 0.8979], ["Mn", "9b", 0.1677, 0.8323, 0.3948]]}}, "notes_on_the_results": {"notes": ["The crystal's relaxation began in space group R3m with 12 atoms in the primitive cell, and didn't keep that symmetry.", "The magnetic order is undecided, since the lowest states are too close to rank with confidence.", "Against the structure on which the magnetic orders were first compared, the lowest one's relaxation strains the crystal by up to 3.2% and shifts atoms by up to 0.12 Å."]}, "run_times": {"relaxation_and_ground_state": ["The learned potential PET-OMat, first guess at the structure, which DFT may not use (12 atoms): 16 s on 4 vCPUs (Intel Xeon).", "r²SCAN single point (12 atoms, 64 k-points, spin-polarised): 41 s on 4 vCPUs (AMD EPYC).", "r²SCAN relaxation, 10 runs (12 atoms, spin-polarised): from 18 s (196 k-points, 3 steps) to 61 s (196 k-points, 7 steps) on 16 vCPUs (AMD EPYC), summing to 7.1 min.", "r²SCAN single point, 9 runs (12 atoms, 196 k-points, spin-polarised, light settings): 16 to 31 s each on 4 vCPUs (AMD EPYC), summing to 3.8 min.", "r²SCAN single point, 50 runs (spin-polarised): from 11 s (12 atoms, 196 k-points, light settings) to 52 s (12 atoms, 500 k-points) on 16 vCPUs, summing to 19 min.", "r²SCAN single point with band energies (12 atoms, 500 k-points, bands at 356 k-points, spin-polarised): 94 s on 16 vCPUs (AMD EPYC).", "r²SCAN single point with density of states (12 atoms, 108 k-points, 864-point k-mesh for the density of states, spin-polarised): 74 s on 16 vCPUs (Intel Xeon).", "r²SCAN+SOC single point with density of states (12 atoms, 108 k-points, 864-point k-mesh for the density of states): 2.4 min on 16 vCPUs (AMD EPYC).", "Together these used 8.5 vCPU-hours."]}}